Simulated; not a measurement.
{"formula": "AgPd3S4", "space_group": "P4_2/m", "property": "relaxed structure and formation energy", "method": {"name": "r²SCAN", "program": "dft", "known_error": "On compounds other than oxides and halides in our tests, it missed measured formation enthalpies by 0.06 eV per atom and volumes by 1.6% on average. Its competing phases and elements may have used any of our builds. Put on one zero, their energies agreed within 0.13 meV per atom in nine of ten, but about one magnetic run in fifty ended in another state."}, "notes": ["A learned potential took the relaxation's first steps, and DFT finished it. No distortion of lower symmetry was looked for, except any that an order of spins or orbitals brings, so the crystal may be unstable against one.", "The hull is built from a list of measured and predicted phases of these elements, in the same method. Most of those were relaxed by a learned potential and then loosely by DFT, which in a few left the potential's cell as it was.", "In our tests the cohesive energies of 22 transition metals missed by 0.4 eV per atom on average, and a compound carries its elements' errors in proportion.", "The states at the Fermi level are averaged over about 0.1 eV.", "A label such as Pd1 counts that element's sites, in the structure's order.", "Our list of phases has no other structure of this formula, so none was compared.", "r²SCAN puts Cu's and Ag's filled d levels too high, so such a compound's gap is typically 0.6 to 1.1 eV too narrow, and can close."], "values": {"formation_energy_eV_per_atom": -0.356, "energy_above_hull_meV_per_atom": 23, "cohesive_energy_eV_per_atom": 3.73, "band_gap_eV": 0.0, "states_at_fermi_level_per_eV_per_atom": 0.27, "unenhanced_sommerfeld_coefficient_mJ_per_K2_per_mol_of_atoms": 0.64, "density_g_per_cm3": 6.3, "volume_Å3_per_atom": 18.3, "magnetic_order": "none", "dimensions_of_bonding": 3, "is_polar": false, "nearest_neighbours_Å": {"Pd–S": 2.33, "Ag–S": 2.53}, "neighbours": {"Ag": "4 S at 2.53 Å [AgS₄ square]", "Pd1": "4 S at 2.33 Å [PdS₄ square, angles 83 to 97°]", "Pd2": "4 S (2 at 2.34 and 2 at 2.35 Å) and 1 Pd at 3.08 Å [PdS₄ square, angles 82 to 98°]", "S": "3 Pd (1 at 2.33, 1 at 2.34 and 1 at 2.35 Å) and 1 Ag at 2.53 Å"}, "shortest_distances_of_other_pairs_Å": {"Ag–Ag": 3.3, "Ag–Pd": 3.72}, "lowest_mixture_of_other_formulas": [{"formula": "PdS", "space_group": "P4_2/m", "share_of_atoms": 0.625, "formation_energy_eV_per_atom": -0.467, "structure_is_from": "the Materials Project"}, {"formula": "Ag2S", "space_group": "Cmcm", "share_of_atoms": 0.188, "formation_energy_eV_per_atom": -0.125, "structure_is_from": "the Materials Project"}, {"formula": "PdS2", "space_group": "Pbca", "share_of_atoms": 0.188, "formation_energy_eV_per_atom": -0.344, "structure_is_from": "the Materials Project"}], "energy_above_that_mixture_meV_per_atom": 23}, "structure": {"cell": {"a": 6.662, "c": 6.599}, "sites": [["Ag", "2e", 0, 0, 0.25], ["Pd", "2c", 0, 0.5, 0], ["Pd", "4j", 0.4576, 0.2728, 0], ["S", "8k", 0.1957, 0.3245, 0.2328]], "relaxed_in": "r²SCAN", "before_relaxation": {"source": "a calculated one, made by putting other elements into a structure from the Materials Project or the Crystallography Open Database and relaxing it with the learned potential PET-OMat", "space_group": "P4_2/m", "cell": {"a": 6.701, "c": 6.65}, "sites": [["Ag", "2e", 0, 0, 0.25], ["Pd", "2c", 0, 0.5, 0], ["Pd", "4j", 0.4575, 0.2718, 0], ["S", "8k", 0.1964, 0.3258, 0.2312]]}}, "notes_on_the_results": {"notes": ["Through its 4 S, Ag shares corners with 12 Pd. Through its 4 S, Pd1 shares edges with 2 Pd, and corners with 4 Ag and 4 Pd (Pd–S–Pd 108°). Through its 4 S, Pd2 shares an edge with 1 Pd, and corners with 4 Ag and 6 Pd (Pd–S–Pd 108 to 115°).", "The formation energy is relative to fcc Ag, fcc Pd (ferromagnetic in r²SCAN, unlike the real metal; the moments lower that metal by about 10 meV per Pd atom) and orthorhombic S₈.", "No lower state came from starting with parallel or opposed spins.", "It has no gap, as the valence and conduction bands overlap, by at least 0.68 eV."]}, "run_times": {"relaxation_and_ground_state": ["The learned potential PET-MAD, first guess at the structure, which DFT may not use (16 atoms): 14 s on 4 vCPUs (AMD EPYC).", "r²SCAN single point, 7 runs: from 8 s (16 atoms, 108 k-points, light settings) to 65 s (32 atoms, 54 k-points, spin-polarised, light settings) on 4 vCPUs, summing to 3.2 min.", "r²SCAN single point, 2 runs (16 atoms, 108 k-points, spin-polarised, light settings): 9 to 17 s each on 16 vCPUs.", "r²SCAN single point, 3 runs (32 atoms, spin-polarised, light settings): from 3 s (4×4×4 k-mesh) to 4 s (54 k-points) on one H100 GPU, summing to 10 s.", "r²SCAN relaxation (16 atoms, 128 k-points, 4 steps): 7 s on 16 vCPUs (AMD EPYC).", "r²SCAN single point with band energies, 3 runs (16 atoms, 144 k-points): from 12 s (bands at 6 k-points) to 77 s (bands at 124 k-points) on 4 vCPUs, summing to 1.8 min.", "r²SCAN single point with band energies (16 atoms, 144 k-points, bands at 364 k-points): 16 s on 16 vCPUs (AMD EPYC).", "Together these used 34 vCPU-minutes and 10 s of an H100."]}}